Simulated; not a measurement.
{"formula": "NbCoRuAl", "space_group": "F-43m", "property": "magnetic ground state among collinear orders", "method": {"name": "r²SCAN", "program": "dft", "known_error": "On metals of V to Ni other than oxides and halides in our tests, it told rightly whether a magnet has a net moment or is an antiferromagnet in 82 of 96, made strong magnets' net moments 14% too large on average, and gave moments to 13 of 22 that have no magnetic order. Its competing phases and elements may have used any of our builds. Put on one zero, their energies agreed within 0.13 meV per atom in nine of ten, but about one magnetic run in fifty ended in another state."}, "notes": ["The moments are spins alone, and a site's is that within a sphere whose radius is about 0.4 of its atom's shortest bond.", "r²SCAN puts the magnetic metals Cr, Fe and Co too low in energy beside many of their compounds, so one that has been made can seem unstable, most of all where that element is among its competing phases.", "Plain r²SCAN's moments in the antiferromagnetic metals that we tested were about right where the measured ones are large, but 1 to 2 μB too high where those are about 2 μB or less. Plain r²SCAN also gives moments, small or large, to many metals that have no magnetic order."], "caution": "Some of these results are doubtful; see the notes after them.", "structure": {"cell": {"a": 6.071}, "sites": [["Nb", "4a", 0, 0, 0], ["Co", "4c", 0.25, 0.25, 0.25], ["Ru", "4d", 0.75, 0.75, 0.75], ["Al", "4b", 0.5, 0.5, 0.5]], "relaxed_in": "r²SCAN", "starting_structure": "a calculated one from the Open Quantum Materials Database"}, "values": {"magnetic_order": "antiferromagnetic", "kind_of_order_is_decided_in_this_method": true, "net_moment_μB_per_formula_unit": 0.0, "site_moments_μB": {"Co": [1.41, -1.41], "Ru": [0.14, -0.14]}, "list_of_orders": [{"order": "the ground state's order (spins opposed in 2/3 of the Co–Co pairs at 4.29 Å and none at 6.07 Å)", "energy_meV_per_magnetic_atom": -40}, {"order": "parallel spins", "energy_meV_per_magnetic_atom": 0}, {"order": "spins opposed in 2/3 of the Co–Co pairs at 4.29 Å and 1/3 at 6.07 Å", "energy_meV_per_magnetic_atom": 19.5}, {"order": "spins opposed in half of the Co–Co pairs at 4.29 Å and all at 6.07 Å", "energy_meV_per_magnetic_atom": 169}]}, "ground_state": {"method": "r²SCAN", "program": "dft", "energy_above_hull_meV_per_atom": 64}, "notes_on_the_results": {"notes": ["By their coarse meshes of k-points, the list's energies can be several meV off.", "Spins are opposed in 2/3 of the Co–Co pairs at 4.29 Å and in none at 6.07 Å. The spins form alternating (100) layers, 3.0 Å apart.", "This is the lowest state found from five collinear starts. The list's distances and energies, per Co, are from rougher runs with fewer k-points, on the structure relaxed from parallel spins. With the full k-points, and relaxed only where that promised a gain, this state lies 41 meV per Co below parallel spins. Relaxing this order promised next to no gain, so its structure is the one to which the parallel start relaxed. The list leaves out the state without moments, which lies at +341."]}}